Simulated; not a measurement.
{"formula": "LaRuSi3", "space_group": "I4mm", "property": "surface energy and work function", "of": {"face": "(1 0 0)", "termination": "LaRuSi3, with LaRuSi3 at 2.13 Å beneath it as cut"}, "method": {"name": "r²SCAN on a slab", "program": "dft", "known_error": "In our r²SCAN tests, work functions were 0.2 eV too low on average and up to 0.7 (37 faces of 16 crystals), and five elements' mean surface energies within 21% of measurement; compounds' are untested."}, "notes": ["The surface stress is rough: in our test on one face of a metal, it went from 0.8 to 1.9 N/m with the mesh and the thickness.", "The cut breaks 18.8 La–Si (3.12 to 3.37 Å), 9.4 La–Ru (3.40 Å), 4.7 Ru–Si (2.37 Å) and 4.7 Si–Si (2.65 Å) bonds per nm², for the two new faces together.", "The slab is bare and stoichiometric. A learned potential (PET-OMat) chose its cut and starting positions, from which r²SCAN relaxed it. A reconstruction may have been missed, and no other thickness was tried."], "structure": {"cell": {"a": 4.262, "c": 9.977}, "sites": [["La", "2a", 0, 0, 0], ["Ru", "2a", 0, 0, 0.3431], ["Si", "2a", 0, 0, 0.5803], ["Si", "4b", 0, 0.5, 0.2382]], "relaxed_in": "r²SCAN", "starting_structure": "a calculated one from the Materials Project", "slab": {"atoms": 30, "thickness_A": 12.8, "surface_cell": {"a": 4.26, "b": 9.98, "gamma": 90.0}}}, "values": {"surface_energy_J_per_m2": 1.35, "work_function_eV": 3.97, "tensile_surface_stress_averaged_over_directions_N_per_m": 2.3, "outer_atoms_move_out_from_slab_middle_A": {"La": -0.1, "Ru": -0.04, "Si": -0.06}}, "ground_state": {"method": "r²SCAN", "program": "dft", "energy_above_hull_meV_per_atom": 4, "magnetic_order": "none"}, "run_times": {"this_property": ["The learned potential PET-OMat, first guess at the structure, which DFT may not use (5 atoms): 8 s on 4 vCPUs (AMD EPYC).", "The learned potential PET-OMat, screening and relaxations of candidate slabs, 3 runs (at most 112 atoms): from 34 s (1 face) to 3.1 min (12 faces) on 16 vCPUs (AMD EPYC), summing to 4.5 min.", "r²SCAN relaxation in a fixed cell, 4 runs (cell with vacuum, 5 steps): from 12 s (15 atoms, 81 k-points) to 77 s (40 atoms, 35 k-points) on 16 vCPUs (AMD EPYC), summing to 2.8 min.", "r²SCAN single point, 5 runs: from 22 s (5 atoms, 2,418 k-points) to 1.7 min (40 atoms, 70 k-points, cell with vacuum) on 16 vCPUs (AMD EPYC), summing to 4.0 min.", "r²SCAN single point, 3 runs: from 17 s (5 atoms, 13×13×13 k-mesh) to 52 s (5 atoms, 2,873 k-points) on 4 vCPUs (AMD EPYC), summing to 1.8 min.", "Together these used 3.2 vCPU-hours.", "These runs were for 4 cuts of its faces together."]}}